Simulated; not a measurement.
{"formula": "C16H14N4O6", "space_group": "C2/c", "property": "Bader charges", "method": {"name": "r²SCAN+rVV10, with Bader's analysis of the density", "program": "our DFT code", "known_error": "In our tests on over 100 crystals, our DFT code's and VASP's mean charges of an element differed by 0.01 e in the median, and by about 0.3 e at most, in perchlorates, where our DFT code's match a calculation with all the electrons."}, "notes": ["Sites are numbered by element in the order of the structure's list, and are given only where an element's atoms differ by 0.05 e or more.", "A Bader charge is not an oxidation state: in a salt it's usually smaller, and in an alloy it also counts how the atoms share the space.", "Our own script averages the atoms' charges, and gives any maximum of the density on a bond between two like atoms of a non-metal or metalloid to those atoms."], "caution": "The crystal's structure or ground state is in some doubt; see the notes after the results.", "values": {"mean_charges_e": {"C": 0.54, "H": 0.32, "O": -1.26, "N": -1.37}, "charges_of_unlike_sites_e": {"C1": 0.82, "C2": 0.91, "C3": 0.49, "C4": 0.49, "C5": 0.01, "C6": 0.02, "C7": -0.03, "C8": 1.57, "H1": 0.58, "H2": 0.18, "H3": 0.17, "H4": 0.51, "H5": 0.14, "H6": 0.15, "H7": 0.51}, "mean_basin_volumes_Å3": {"C": 8.7, "H": 3.8, "O": 17.4, "N": 14.7}}, "structure": {"cell": {"a": 11.36, "b": 10.538, "c": 12.315, "beta": 104.85}, "sites": [["C", "8f", 0.0206, 0.2244, 0.199], ["C", "8f", 0.0212, 0.3638, 0.1976], ["C", "8f", 0.117, 0.3147, 0.9174], ["C", "8f", 0.1223, 0.093, 0.9002], ["C", "8f", 0.1481, 0.3306, 0.8169], ["C", "8f", 0.1516, 0.1032, 0.7986], ["C", "8f", 0.1644, 0.2233, 0.7557], ["C", "8f", 0.1952, 0.2301, 0.6441], ["H", "8f", 0.0803, 0.1835, 0.0355], ["H", "8f", 0.0994, 0.3923, 0.9687], ["H", "8f", 0.1097, 0.0032, 0.9384], ["H", "8f", 0.1344, 0.4151, 0.6171], ["H", "8f", 0.158, 0.4262, 0.7886], ["H", "8f", 0.1606, 0.0192, 0.7509], ["H", "8f", 0.2011, 0.3492, 0.5159], ["O", "8f", 0.0464, 0.1396, 0.1366], ["O", "8f", 0.0469, 0.4441, 0.1336], ["O", "8f", 0.2338, 0.1337, 0.6068], ["N", "8f", 0.1053, 0.1978, 0.956], ["N", "8f", 0.1785, 0.3414, 0.5911]], "relaxed_in": "r²SCAN+rVV10", "starting_structure": "a measured one from the Crystallography Open Database"}, "ground_state": {"method": "r²SCAN+rVV10", "program": "our DFT code", "energy_above_hull_meV_per_atom": 230, "magnetic_order": "none"}, "notes_on_the_results": {"notes": ["The remaining notes are on the crystal's structure and ground state.", "Its volume ends 6% smaller than in the measured structure from which it began. The calculation leaves out thermal and zero-point expansion.", "In our tests on crystals of molecules, so narrow a gap in r²SCAN+rVV10 was typically 25 to 40% narrower than HSE06's, which may itself be too narrow."]}, "run_times": {"this_property": ["Our DFT code, r²SCAN+rVV10 single point with Bader charges (80 atoms, 60 k-points): 52 s on 16 vCPUs (Intel Xeon)."]}}